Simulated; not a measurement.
{"formula": "CdS", "space_group": "P6_3mc", "property": "point defect", "of": {"defect": "Li on Cd's site", "site": ["Cd", "2b", "1/3", "2/3", 0.8332]}, "method": {"name": "r²SCAN+rVV10 supercell at one k-point, searched from several starting structures in PBEsol, corrected for its size, and set against HSE06's band edges", "program": "VASP 6.6.1, with our DFT code for the band edges and the permittivity, and pydefect 0.10.1 for the correction", "known_error": "Twenty-four acceptors' levels were 0.26 eV from measured ones on average, and mostly too deep, and localised holes were up to 0.8 eV too deep; formation energies were 0.5 eV off for Schottky and Frenkel pairs, nearly all in halides, and a like calculation of neutral oxygen vacancies was 0.8 eV off."}, "notes": ["The remaining notes are on the crystal's structure and ground state.", "A crystal with this formula and space group has been made, but this one began from another, predicted structure, and needn't have the same arrangement of atoms.", "The gap in r²SCAN+rVV10 is typically 20 to 30% too narrow, by our tests."], "caution": "Some of these results are doubtful; see the notes after them.", "values": {"host_band_gap_eV": 2.17, "stable_charges": [1, 0, -1], "transition_levels": [{"charges": "+1/0", "above_valence_band_eV": null, "below_conduction_band_eV": null}, {"charges": "0/-1", "above_valence_band_eV": 0.34, "below_conduction_band_eV": 1.83}], "formation_energy_with_fermi_level_at_valence_band_top_eV": {"+1": 1.1, "0": 1.17, "-1": 1.51}, "formation_energy_with_fermi_level_in_mid_gap_eV": 0.43, "growth_for_these_energies": {"favours_the_defect": "most", "chemical_potentials_from_elements_at_0_K_eV": {"Li": -2.27, "Cd": -1.57}, "in_equilibrium_with": ["elemental S", "solid Li₂S from the Materials Project"]}, "unpaired_electrons": {"+1": 0, "0": 1, "-1": 0}}, "structure": {"cell": {"a": 4.139, "c": 20.245}, "sites": [["Cd", "2a", 0, 0, 0], ["Cd", "2b", "1/3", "2/3", 0.1665], ["Cd", "2b", "1/3", "2/3", 0.8332], ["S", "2a", 0, 0, 0.1252], ["S", "2b", "1/3", "2/3", 0.2917], ["S", "2b", "1/3", "2/3", 0.9584]], "relaxed_in": "r²SCAN+rVV10", "starting_structure": "a calculated one from the Alexandria database"}, "ground_state": {"method": "r²SCAN+rVV10", "program": "our DFT code", "energy_above_hull_meV_per_atom": 0, "magnetic_order": "none"}, "notes_on_the_results": {"notes": ["Charges from +1 to −1 were calculated, in a supercell of 84 atoms whose images lie 11.0 Å apart. There, at one mean-value k-point, away from Γ, VASP relaxed twelve defect structures with PBEsol, and then, with r²SCAN+rVV10, the best at each charge that the defect held. A relaxation stops, often at its first step in the second functional, once it is predicted to gain under 4 meV more in the first or 8 meV in the second, and that gain is counted. One that runs out of steps may have up to 50 meV left. The size correction (after Kumagai and Oba) uses a static permittivity of 8.8 to 8.9 by axis. Of three sites it is on the one that is lowest at a charge of −1, by 0.01 and 0.02 eV in PBEsol. Its other charges were started only there, and on another site its levels may differ.", "Aligned by the mean electrostatic potential, HSE06's valence-band top lies 0.37 eV below r²SCAN+rVV10's, and its conduction-band bottom 0.26 eV above r²SCAN+rVV10's, whose gap is 1.53 eV with the supercell's settings. Unless it is said below, a deep level stays put while those edges move, so its depth changes by that edge's shift.", "The level (+1/0) isn't settled, since if the localised hole comes out too deep, it comes out too near the valence band. The crossing (+1/−1) doesn't depend on that, and lies 0.21 eV above the valence-band top. At the level (0/−1) the hole is localised on and around one S (one with 3 Cd and 1 Li neighbours), though it is at the point of spreading. Its energy is taken from the orbital that it empties, in the distorted cell with that orbital filled, since r²SCAN would spread it out, and moves with the valence-band top from r²SCAN to HSE06. In our tests holes that spread this far over their neighbours came out 0.2 to 0.3 eV too deep in a cell of the usual size. So this acceptor may really be shallow.", "At a charge of −1, it has 4 S at 2.44 Å, where Cd had 4 S at 2.53 Å. At a charge of +1, it has 4 S at 2.30 to 2.42 Å, where Cd had 4 S at 2.53 Å, and lies 0.4 Å off the site, and 2 S atoms have moved 1.1 Å off their sites, and two S have formed a bond of 2.11 Å. At a charge of 0 the defect has the localised hole. 22% of its orbital is on one S, with 24% in all on three more S nearby. The first S's bond to Li, of 2.43 Å, lengthens by 0.24 Å, and its 3 bonds to Cd, of 2.50 Å, lengthen by between 0.02 and 0.05 Å.", "The following capture's numbers are only for information, and aren't settled, since the carrier is loosely trapped, and in GaN such a one's emission came out 0.8 eV too low. At a charge of 0 the defect can capture an electron from the conduction-band bottom, which frees 1.82 eV. The atoms then move, by 2.6 amu^½ Å in mass-weighted distance, and give 0.27 eV to phonons, so the emission peaks at 1.56 eV. Of that relaxation, 0.08 eV is the correction for the cell's size, mostly for the ions' polarisation beyond it. The motion and its forces are only those within the cell. By the forces that set off that motion, the phonons' mean energy is 29 meV, and so the Huang–Rhys factor is 9.3. That makes the band 0.21 eV wide at half its height in the cold, and 0.29 eV at 300 K. The two states' parabolas cross 2.2 eV up, which is the classical barrier to capture without light. Any error in HSE06's gap passes into these energies.", "These numbers aren't settled, and are only for information. Counted from the valence-band top, the runs put the level (+1/0) at 0.07 eV.", "With the Fermi level less than 0.66 eV below the conduction-band bottom its energy is below zero, so it would form until it had pushed the Fermi level back.", "The charge 0 is stable by only 0.14 eV, which is within this method's error, so it may not be stable at all. This Li has no valence electron left to give once the defect's charge is −1, so at +1 the further holes are on the host's atoms. Only the nearest neighbours are listed, so longer bonds may be left out."]}, "run_times": {"this_property": ["Our DFT code, r²SCAN single point, 2 runs (12 atoms): 14 s (72 k-points) and 17 s (162 k-points) on 4 vCPUs (Intel Xeon).", "Our DFT code, r²SCAN single point with band energies, 2 runs (12 atoms, 72 k-points): 14 s (bands at 3 k-points) and 25 s (bands at 32 k-points) on 4 vCPUs (Intel Xeon).", "Our DFT code, HSE06 single point (12 atoms, 72 k-points): 48 s on 16 vCPUs (AMD EPYC).", "Our DFT code, r²SCAN single point with band energies (12 atoms, 98 k-points, bands at 4 k-points): 17 s on 4 vCPUs (AMD EPYC).", "Our DFT code, r²SCAN DFPT Γ-point phonons, permittivity and Born charges with their ground state (12 atoms, 98 k-points, 200-point k-mesh for the density and further k-points of its own for the field's response): 59 s on 16 vCPUs (AMD EPYC).", "pydefect, finite-size charge corrections, 17 runs: 2 to 3 s each on 4 vCPUs (AMD EPYC), summing to 43 s.", "Its runs, timed or not, include those on the perfect crystal, and any on an element, but not those behind its hull of competing phases."]}}